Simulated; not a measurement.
{"formula": "InAl7N8", "space_group": "Cm", "property": "phonon-limited carrier mobility", "of": {"carriers": "electrons"}, "method": {"name": "Iterated Boltzmann equation with all phonons and electron–phonon matrix elements in PBEsol at the structure given, dipoles and quadrupoles included, on bands that our own script fitted to HSE06's, without spin–orbit coupling", "program": "ABINIT 10.8.3, and our DFT code for HSE06's bands", "known_error": "It leaves out defects, dopants and two-phonon scattering, and in our tests on ten mobilities it gave 0.7 to 3.2 times the measured value, and typically 1.7 times."}, "notes": ["The mobility is the ordered model's. Order can split the bands' edges, and scattering by disorder is left out, so the disordered alloy's may be several times lower.", "The conductivity mass is the harmonic mean over three axes.", "The permittivities are PBEsol's, with its gap widened by 1.34 eV, as much as HSE06 widens it between PBEsol's edges. 1/ε∞ − 1/ε₀, together with the polar phonons' energy, sets how strongly those of long wavelength scatter. The polar phonons that scatter most may lie below the highest. At shorter wavelengths the scattering keeps more of PBEsol's own screening.", "Values without an axis are means over directions.", "The acoustic phonons' share is that of the resistivity's mean over directions, on the coarser mesh of wavevectors.", "The remaining notes are on the crystal's structure and ground state.", "The gap in r²SCAN is typically 20 to 30% too narrow, by our tests."], "values": {"drift_mobility_300K_cm2_per_V_s": 760, "principal_drift_mobility_300K_cm2_per_V_s": [570, 840, 860], "weighted_mobility_300K_cm2_per_V_s": 120, "diffusion_coefficient_300K_cm2_per_s": 20, "momentum_relaxation_time_300K_fs": 130, "acoustic_branches_share_of_resistance_to_nearest_5_percent": 40, "conductivity_mass_300K_in_electron_masses": 0.3, "principal_conductivity_mass_300K_in_electron_masses": [0.29, 0.31, 0.31], "density_of_states_mass_of_all_valleys_300K_in_electron_masses": 0.3, "effective_density_of_states_300K_1e19_per_cm3": 0.4, "modelled_seebeck_coefficient_at_1e18_per_cm3_300K_microvolt_per_K": -300, "modelled_highest_power_factor_300K_microwatt_per_cm_K2": 17, "electronic_permittivity": 4.3, "static_permittivity": 8.4, "highest_phonon_energy_meV": 110}, "structure": {"cell": {"a": 10.17, "b": 6.314, "c": 7.463, "beta": 132.77}, "sites": [["In", "2a", 0, 0, 0], ["Al", "2a", 0.0872, 0, 0.6678], ["Al", "2a", 0.5007, 0, 0.0077], ["Al", "2a", 0.5767, 0, 0.6676], ["Al", "4b", 0.2497, 0.2528, 0.5039], ["Al", "4b", 0.3372, 0.2498, 0.1753], ["N", "2a", 0.2086, 0, 0.0022], ["N", "2a", 0.277, 0, 0.6696], ["N", "2a", 0.6919, 0, 0.0059], ["N", "2a", 0.7505, 0, 0.6437], ["N", "4b", 0.0273, 0.2674, 0.1858], ["N", "4b", 0.4389, 0.2528, 0.5055]], "relaxed_in": "r²SCAN", "starting_structure": "an ordered model of a disordered alloy, made by putting other elements into a structure from the Materials Project or the Crystallography Open Database and relaxing it with the learned potential PET-OMat"}, "ground_state": {"method": "r²SCAN", "program": "our DFT code", "energy_above_hull_meV_per_atom": 46, "magnetic_order": "none"}, "notes_on_the_results": {"notes": ["The electrons lie in one valley at Γ.", "The Seebeck coefficient and the power factor are from a model with these carriers alone, in which the conductivity is a power of the energy, fitted to the Boltzmann equation's solution. The power factor is the highest within the doping that the model covers, at about 6 × 10¹⁸ per cm³. The model leaves out scattering by dopants, screening by their carriers, and phonon drag. In our tests on 19 samples of seven crystals, within the doping that it covers, the model gave 0.3 to 1.4 times the measured Seebeck coefficients, and typically 0.8 times. It gave 1.2 to 6 times four measured power factors. Whether a crystal with so wide a gap can be doped that far isn't calculated. With a third as many wavevectors the power factor is 10% higher.", "With PBEsol's own bands (conductivity mass 0.29 mₑ) and electronic permittivity (4.9), the mobility would be about the same. With a third as many wavevectors for the carriers, the mobility is 11% higher, so a finer mesh would probably lower it further. That is for the mean. The coarser mesh gives principal values of 630, 940 and 950."]}, "run_times": {"this_property": ["ABINIT, PBEsol search for band valleys with its ground state (16 atoms): 16 min on 32 vCPUs (AMD EPYC).", "ABINIT, PBEsol DFPT electron–phonon coupling with its ground state and iterative Boltzmann mobilities (16 atoms, 3×3×3 q-mesh, k-meshes up to 46×46×40 near the band edge): 12 h on 60 vCPUs (AMD EPYC)."]}}